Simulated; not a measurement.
{"formula": "Mn", "space_group": "Im-3m", "property": "plasma frequency and Fermi velocity", "method": {"name": "r²SCAN", "program": "The DFT code and BoltzTraP2 26.3.1", "known_error": "In our tests on 28 metals, its plasma frequencies missed the measured ones by 13% in the median and were mostly too high, most of all in the magnets Fe and FeSn, at 1.7 and 2.6 times the measured."}, "notes": ["BoltzTraP2 interpolated the bands from 231 irreducible k-points. The sums over the Fermi surface are at 300 K, without spin–orbit coupling. The plasma frequency is Drude's, unscreened. All electrons are taken to have one mean free path λ, which isn't calculated. Correlations that make electrons heavier are left out.", "These are the figures of the magnetic order that is given, and can change much with that order.", "The remaining notes are on the crystal's structure and ground state.", "r²SCAN can give a metal moments that are too large, or that the real one lacks, and can choose the wrong order.", "r²SCAN's large moments on Mn made several metals' volumes over 5% too large in our tests."], "values": {"plasma_frequency_eV": 5.94, "rms_fermi_velocity_1e5_m_per_s": 5.35, "resistivity_times_mean_free_path_1e-16_ohm_m2": 7.67}, "structure": {"cell": {"a": 3.102}, "sites": [["Mn", "2a", 0, 0, 0]], "relaxed_in": "r²SCAN", "starting_structure": "a calculated one from the Alexandria database"}, "ground_state": {"method": "r²SCAN", "program": "dft", "energy_above_hull_meV_per_atom": 0, "magnetic_order": "antiferromagnetic"}, "notes_on_the_results": {"notes": ["On their own k-mesh, these sums have 0.70 states per eV and atom at the Fermi level.", "The remaining notes are on the crystal's structure and ground state.", "The crystal's relaxation began in space group Fm-3m with 1 atom in the primitive cell, and didn't keep that symmetry."]}, "run_times": {"this_property": ["r²SCAN single point with band energies, 3 runs (2 atoms, 6,750 k-points, spin-polarised): from 8 s (bands at 110 k-points) to 11 s (bands at 231 k-points) on 4 vCPUs (Intel Xeon), summing to 29 s.", "BoltzTraP2, band interpolation and Boltzmann transport, 2 runs (2 atoms, 4 bands): 15 s (110 irreducible k-points) and 19 s (231 irreducible k-points) on 4 vCPUs (Intel Xeon).", "Together these used 4.2 vCPU-minutes."]}}